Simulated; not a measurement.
{"formula": "Sc2SeS2", "space_group": "Immm", "property": "vacancy", "of": {"defect": "Se vacancy", "charge": 0}, "method": {"name": "r²SCAN supercell, relaxed in a fixed cell", "program": "dft", "known_error": "In 25 pure metals the vacancy's energy was 0.3 eV from the measured one on average and up to 1.1 eV off, and five vacancies other than O's in compounds with a gap were 0.2 to 1.1 eV too low; no alloy or metallic compound was checked, and of magnetic compounds only two oxides, whose O vacancies were 0.3 and 0.9 eV too high."}, "notes": ["It is in a supercell of 60 atoms that repeats every 10.2 Å.", "In the compound the chemical potential of Se is at most its element's, and wherever it is lower, the vacancy costs less by as much.", "This functional tends to spread electrons that may really be localised, with a distortion and a deep level, and no starting structure was made to localise a single one.", "Only the neutral defect was calculated, though in a crystal with a gap a charged one may cost less.", "The remaining notes are on the crystal's structure and ground state.", "The gap in r²SCAN is typically 20 to 30% too narrow, by our tests."], "caution": "Some of these results are doubtful; see the notes after them.", "structure": {"cell": {"a": 3.765, "b": 5.112, "c": 11.86}, "sites": [["Sc", "4i", 0, 0, 0.1631], ["Se", "2b", 0, 0.5, 0.5], ["S", "4j", 0.5, 0, 0.3098]], "relaxed_in": "r²SCAN", "starting_structure": "a calculated one, made by putting other elements into a structure from the Materials Project or the Crystallography Open Database and relaxing it with the learned potential PET-OMat"}, "values": {"formation_energy_with_its_atom_put_in_its_element_eV": 4.05, "the_same_with_no_atom_moved_eV": 4.49, "element_as": "trigonal Se (space group P3_121)", "change_of_net_moment_muB": 0.0}, "ground_state": {"method": "r²SCAN", "program": "dft", "energy_above_hull_meV_per_atom": 13, "magnetic_order": "none"}, "notes_on_the_results": {"notes": ["Relaxing moves the nearest atoms: 4 Sc by 0.28 Å outwards.", "The crystal's gap in r²SCAN is 1.57 eV, and the vacancy leaves 2.0 electrons in the conduction band or near it. Electrons or holes crowd the band of so small a cell, and an estimate of that, 0.10 eV, has been taken off the energy. Even so, the vacancy's energy can lie 0.5 eV from a lone one's.", "A learned potential (PET-OMat) gave DFT its first guess, and found no other low minimum by pushing the atoms around this vacancy."]}, "run_times": {"this_property": ["The learned potential PET-OMat, relaxations of a supercell with a vacancy (59 atoms, 1 defect position): 32 s on 16 vCPUs (AMD EPYC).", "r²SCAN relaxation in a fixed cell, 2 runs (4 k-points): 18 s (60 atoms, 4 steps) and 24 s (59 atoms, 5 steps) on 16 vCPUs.", "r²SCAN single point, 3 runs (59 atoms): from 36 s to 51 s (both of those: 4 k-points, spin-polarised) on 16 vCPUs, summing to 2.1 min.", "r²SCAN single point (59 atoms, 4 k-points): 23 s on 4 vCPUs (AMD EPYC).", "r²SCAN single point, 2 runs (5 atoms): 4 s (48 k-points) and 5 s (324 k-points) on 4 vCPUs (Intel Xeon 6975P-C).", "Together these used 55 vCPU-minutes.", "Its runs, timed or not, include those on the perfect crystal, but not any shared ones behind its element's energy."]}}